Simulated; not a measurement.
{"formula": "Rb2CePaTe4", "space_group": "P2/m", "property": "plasma frequency and Fermi velocity", "method": {"name": "r²SCAN+rVV10", "program": "The DFT code and BoltzTraP2 26.3.1", "known_error": "In our tests on 28 metals, its plasma frequencies missed the measured ones by 13% in the median and were mostly too high, most of all in the magnets Fe and FeSn, at 1.7 and 2.6 times the measured."}, "notes": ["BoltzTraP2 interpolated the bands from 501 irreducible k-points. The sums over the Fermi surface are at 300 K, without spin–orbit coupling. The plasma frequency is Drude's, unscreened. All electrons are taken to have one mean free path λ, which isn't calculated. Correlations that make electrons heavier are left out.", "In reality an actinide's 5f bands are much changed by spin–orbit coupling and by correlation, which are left out, so these figures are only a rough guide wherever those bands reach the Fermi level.", "These are the figures of the magnetic order that is given, and can change much with that order.", "Where Ce's 4f states lie at the Fermi level, their correlation can make the real velocity and plasma frequency far lower.", "The remaining notes are on the crystal's structure and ground state.", "Few compounds of Pa have been made, so a missing competing phase is likelier than usual.", "r²SCAN leaves the 4f electron of trivalent Ce at the Fermi level, which can make an insulator a metal. A partly filled 4f shell has several states in r²SCAN, and a calculation can end in one that is up to 0.1 eV per atom above the lowest.", "A partly filled 5f shell has several states in r²SCAN, and a calculation can end in one that is up to 0.1 eV per atom above the lowest, with another gap and another ranking of the magnetic orders. In our tests, r²SCAN's volumes for metals with moments on uranium, plutonium or americium ran from 6% too small to 15% too large.", "The ground state's moments on protactinium are the spins alone, without the orbital moments that spin–orbit coupling brings. The real moments on protactinium, and their order, may be quite different, and in many such metals they vanish.", "DFT can miss strong correlation in the 5f bands of protactinium, so the real states at the Fermi level may be quite different.", "r²SCAN+rVV10 can give a metal moments that are too large, or that the real one lacks, and can choose the wrong order."], "caution": "Some of these results are doubtful; see the notes after them.", "structure": {"cell": {"a": 8.031, "b": 4.556, "c": 8.878, "beta": 106.99}, "sites": [["Rb", "1a", 0, 0, 0], ["Rb", "1e", 0.5, 0.5, 0], ["Ce", "1f", 0, 0.5, 0.5], ["Pa", "1g", 0.5, 0, 0.5], ["Te", "2m", 0.2425, 0, 0.7094], ["Te", "2n", 0.2673, 0.5, 0.2914]], "relaxed_in": "r²SCAN+rVV10", "starting_structure": "a calculated one from the Alexandria database"}, "values": {"plasma_frequency_eV": 0.66, "rms_fermi_velocity_1e5_m_per_s": 1.79, "resistivity_times_mean_free_path_1e-16_ohm_m2": 219, "lowest_plasma_frequency_eV": 0.52, "highest_plasma_frequency_eV": 0.79, "resistivity_times_mean_free_path_along_best_axis_1e-16_ohm_m2": 158, "resistivity_times_mean_free_path_along_worst_axis_1e-16_ohm_m2": 328, "spin_polarisation_of_current_percent": 100}, "ground_state": {"method": "r²SCAN+rVV10", "program": "dft", "energy_above_hull_meV_per_atom": 16, "magnetic_order": "ferromagnetic", "kind_of_order_is_decided_in_this_method": false}, "notes_on_the_results": {"notes": ["The plasma frequency is 0.79 eV along b, 0.62 at 6° from a and 0.52 at 6° from the normal to the ab plane, with a root mean square of 0.66.", "The resistivity times λ is 158 × 10⁻¹⁶ Ω m² along b, 230 at 2° from a and 328 at 2° from the normal to the ab plane, with a harmonic mean of 219.", "The mean plasma frequency is 0.66 eV for the majority spin and 0.02 eV for the minority spin, which add in squares. In these sums the two spins have 0.20 and 0.00 states per eV and atom. With one relaxation time, the current's spin polarisation is 100%, in favour of the majority spin.", "In this method it has few carriers, whose number rests on a slight overlap of the bands, so these figures are only rough.", "The remaining notes are on the crystal's structure and ground state.", "The magnetic order is undecided, since an order that lay near or below parallel spins in rougher runs has no final run on this structure.", "Spin–orbit coupling takes the ground state's density of states at the Fermi level from 0.29 to 0.62 per eV per atom. So large a change may come from a sharp peak, and is then unreliable."]}, "run_times": {"this_property": ["r²SCAN+rVV10 single point with band energies, 5 runs (8 atoms, 288 k-points, spin-polarised): from 3.1 min (bands at 75 k-points) to 6.5 min (bands at 501 k-points) on 16 vCPUs (Intel Xeon), summing to 24 min.", "BoltzTraP2, band interpolation and Boltzmann transport, 3 runs (8 atoms, 9 bands): from 4 s (75 irreducible k-points) to 4 s (501 irreducible k-points) on 4 vCPUs (AMD EPYC), summing to 12 s.", "Together these used 6.3 vCPU-hours."]}}